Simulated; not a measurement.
{"formula": "FrCr3S5", "space_group": "C2/m", "property": "refractive index and optical absorption", "method": {"name": "r²SCAN by independent particles, moved to HSE06's gap, without excitons, local fields, phonons or spin–orbit coupling", "program": "dft", "known_error": "We have no test on magnets, and in our tests on 54 other crystals with direct gaps over 1.2 eV, it missed the refractive index measured below the gap by 3% on average."}, "notes": ["In a magnet one shift for all transitions is crude, and those within an ion's own shell, which colour many such crystals, are missing.", "HSE06 can open a false gap in a magnetic chalcogenide, pnictide or intermetallic compound of V, Cr, Fe, Co or Ni that is really a metal, or make a real gap far too wide: in one of our tests three times the measured one.", "The onsets share the error of HSE06's gap. In our tests on 44 magnetic insulators of 3d metals, HSE06 missed the measured gap, mostly an edge of absorption, by 0.7 eV on average, and was usually too wide.", "Coordinates of k are in the reciprocal axes of the conventional cell.", "The remaining notes are on the crystal's structure and ground state.", "Nearly all the compounds of Fr from which the hull is built are copies of like elements' compounds, so a missing competing phase is likelier than usual.", "r²SCAN can choose the wrong magnetic order, or give one to a crystal that really has none."], "caution": "Some of these results are doubtful; see the notes after them.", "values": {"refractive_index_at_long_wavelengths": 2.79, "electronic_permittivity": 7.79, "refractive_index_at_589_nm": 3.33, "refractive_index_at_589_nm_by_polarisation": {"along a": 3.18, "perpendicular to the ab plane": 3.3, "along b": 3.5}, "birefringence_at_long_wavelengths": 0.174, "birefringence_at_589_nm": 0.32, "abbe_number": null, "onset_of_direct_absorption_at_1_per_μm_eV": 2.19, "onset_above_band_gap_eV": 0.19, "onset_of_direct_absorption_at_10_per_μm_eV": 2.4, "direct_absorption_at_589_nm_per_μm": 0.19, "efficiency_of_an_ideal_solar_cell_0.5_μm_thick_by_direct_absorption_percent": 17.5}, "structure": {"cell": {"a": 20.104, "b": 3.578, "c": 12.267, "beta": 122.93}, "sites": [["Fr", "4i", 0.2463, 0, 0.3423], ["Cr", "2a", 0, 0, 0], ["Cr", "2c", 0, 0, 0.5], ["Cr", "4i", 0.336, 0, 0.109], ["Cr", "4i", 0.4919, 0, 0.7385], ["S", "4i", 0.0795, 0, 0.9009], ["S", "4i", 0.0813, 0, 0.4071], ["S", "4i", 0.2396, 0, 0.884], ["S", "4i", 0.426, 0, 0.8502], ["S", "4i", 0.4257, 0, 0.349]], "relaxed_in": "r²SCAN", "starting_structure": "a guess, made by putting other elements into another crystal's structure, with its cell estimated from like compounds, by learned potentials and a fit to DFT's volumes"}, "ground_state": {"method": "r²SCAN", "program": "dft", "energy_above_hull_meV_per_atom": 0, "magnetic_order": "ferrimagnetic"}, "notes_on_the_results": {"notes": ["Every transition is moved up by 0.69 eV, which makes the least direct gap 2.10 eV, as in HSE06. The band gap in HSE06 is 2.00 eV, and without a phonon or the flip of a spin nothing is absorbed between the two.", "The transition across r²SCAN's least direct gap, at a point near k = (0.61, 0.19, −0.7), is weak: its Kane energy 2|p|²/m is 0.02 eV, as a mean over polarisations. The first transition at that point whose mean Kane energy is 1 eV or more lies 0.58 eV higher.", "Some polarisation reaches 1 per μm at 2.15 eV, and at 2.24 eV all of them do, a spread of 0.09 eV. The first polarisation lies along b and the last nearly perpendicular to the bc plane, 90° apart.", "Up to 9 eV, the mean ε₂, smoothed by 0.1 eV, has peaks of 7.4 at 2.9 eV, 7.6 at 3.5 eV and 8.3 at 4.8 eV.", "Light of 589 nm lies above the direct gap, so the index there is the real part of a complex one, which we haven't tested and which can change fast with the wavelength. The mean index rises by 0.4865 from 656 to 486 nm, for an Abbe number of 4.8, which doesn't count, since the crystal absorbs at or near those wavelengths.", "Sunlight (AM1.5G) offers 14.6 mA/cm² above the band gap of 2.00 eV, of which a film 500 nm thick on a mirror, with no reflection at its front, absorbs 11.2 by direct transitions. With only the radiative loss of a perfect absorber with that gap, a film's efficiency would be 17.5%.", "The remaining notes are on the crystal's structure and ground state.", "Without a U, the gap in r²SCAN of a compound with moments on an open d shell can be several times too narrow."]}, "run_times": {"this_property": ["HSE06 single point with band energies (18 atoms, 12 k-points, bands at 8 k-points, spin-polarised): 66 s on 32 vCPUs (Intel Xeon).", "r²SCAN single point with independent-particle optics, 2 runs (18 atoms, 135 k-points, spin-polarised): 73 s (1 k-point for the optics, 56 empty bands) and 32 min (101 empty bands, k·p interpolation between the k-points) on 16 vCPUs (Intel Xeon).", "Together these used 9.4 vCPU-hours."]}}